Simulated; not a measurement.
{"step": "Rh(acac)3* + H* → Rh(acac)2* + Hacac*", "abbreviations": {"Hacac": "acetylacetone (enol), C5H8O2", "acac": "acetylacetonate, C5H7O2"}, "face": "Rh(111)", "about": "Part of a network of reactions for the thermal atomic layer deposition of Rh on itself. The slab was cut from the crystal at rev-vdW-DF2's lattice (a = 3.811 Å), and is 6.6 Å thick, with its lowest 50% of atoms held. In rev-vdW-DF2's tests of this slab with Cl, CO and an adatom, a finer k-mesh than the energies' moved an energy of adsorption by up to 0.01 eV (0.6%), a wider cell (where the site was the same) by 0.04 eV (2.1%), and more held layers by 0.06 eV (3.0%), where the percentages are of those energies' mean size. The clean slab has no moment in rev-vdW-DF2, but r²SCAN+rVV10 has a magnetic state that is 3 meV an atom lower, which isn't used.", "method": "Plane-wave PAW DFT in our DFT code. rev-vdW-DF2 made the structures and vibrations, from starts that learned potentials proposed, and r²SCAN+rVV10, optB88-vdW and RPBE are single points on those structures. optB88-vdW is close kin to rev-vdW-DF2, so their agreement shows little, and RPBE has no dispersion, so it binds large fragments too weakly. A star marks what is adsorbed. Each fragment is alone in its cell on a clean face, where a film that grows is crowded and rough. Energies are electronic, with no zero-point energy unless they say so. The slab is Rh100, with its lowest 50 atoms held, in a cell of 1.57 nm² by 27.5 Å, with a dipole correction. Its k-mesh is 2×2 shifted for structures and 3×3 for energies, which are extrapolated from a Gaussian smearing of 0.2 eV. Each energy had a search for lower electronic states. rev-vdW-DF2's also tested for a magnet, and the other methods have spin only where it found one. Wavenumbers are with the slab held still, so by the reduced mass the stretch of a bond to one of its atoms is too low, by up to about half where that atom is much the lighter. Reactants and products are each at their lowest found, and apart, from runs that aren't among those timed here. For a metal complex that any cycle doses, a whole silane, H2, O2, O3 and N2O, that is only among the forms in which it lands from the gas. Atoms count as bonded within 1.22 times the sum of their covalent radii plus 0.1 Å, and hollows of different stacking aren't told apart.", "search": "The learned potential PET-MAD began 64 scans, and refined the lowest. Another learned potential climbed from 32 copies of the lowest tops. DFT tried 2 of the lowest paths, and a lower one may exist. Moves between sites and conformers are taken to be faster than the step. One calculator jumped between all these structures, which is the likely cause of any warning on its trajectory's energy.", "known_errors": ["Against 15 barriers of small molecules on Ru, Rh, Ir and NiAl, derived from measurements (three are those of functionals that match molecular beams, one of them RPBE), the mean absolute error was 0.41 eV (46% of the mean size) in rev-vdW-DF2, 0.50 (55%) in r²SCAN+rVV10, 0.35 (39%) in optB88-vdW and 0.16 (18%) in RPBE. On average rev-vdW-DF2 put the 7 from the gas 0.56 eV (77%) too low, the 5 splittings on the surface 0.29 eV (31%) too low and the 3 recombinations 0.28 eV (22%) too high. In rev-vdW-DF2, 29 differences between them of over 0.2 eV (0.87 on average) were 58% off, and 86% had the right sign. So rev-vdW-DF2 missed our pass mark (0.2 eV and 25%, with differences under 50% off and 85% right in sign). RPBE met it. Trends between faces are barely tested. No measured case had a halogen, a precursor or a large ligand, or was on Mo or a silicide.", "In all 26 whole reactions that were checked against tabulated enthalpies (of metal halides, carbonyls and RuO₄), all four methods put the way from the gaseous precursor to the film too far uphill, by a mean 1.6 to 1.9 eV a molecule (47% to 57% of the mean size). Their spread doesn't show this error, and how it's shared among the steps is unknown.", "A random 162 steps were searched again on PET-MAD alone, about three times as hard and from another seed. In rev-vdW-DF2 its top was over 0.1 eV lower (about 14% of a typical barrier) in 24, and that much higher in 11. Only 10 of the lower ones were converged saddles that lead to the products, and those were at most 0.5 eV lower.", "As a test of the program alone, VASP made r²SCAN+rVV10 single points on the same structures for 1099 steps of smaller fragments without spin. Its barriers differed from our DFT code's by a mean 0.004 eV (0.6% of their mean size), and by at most 0.03."], "outcome": "On the lowest proposed path DFT couldn't converge this step's saddle, so the barrier is only an estimate, which may be too high or too low. The top is no stationary point: DFT relaxed it with its reacting coordinates held where PET-MAD's path was highest, and with springs on any other bond within the adsorbate that was about to part. Its distances from the slab were held too, as a first relaxation slid away from that point or was otherwise unsound. ", "reaction_energy_eV": {"rev-vdW-DF2": -1.19, "r²SCAN+rVV10": -1.36, "optB88-vdW": -1.02, "RPBE": -0.27, "range": "1.09 eV, 114% of their mean size (0.34 eV without RPBE)", "signs": "agree"}, "in_rev-vdW-DF2": {"apart": {"Rh(acac)3*": "C to 1 Rh (×5); O to 1 Rh (×3)", "H*": "H to 3 Rh", "Rh(acac)2*": "Rh to 2 Rh; C to 1 Rh (×5); O to 1 Rh (×3)", "Hacac*": "C to 1 Rh (×3); O to 1 Rh (×2)"}, "at_the_top": {"bonds_to_the_slab_Å": {"C8–Rh(s)": [2.16], "C10–Rh(s)": [2.31], "O15–Rh(s)": [2.03], "C34–Rh(s)": [2.12], "O35–Rh(s)": [2.08], "C36–Rh(s)": [2.15], "C38–Rh(s)": [2.13], "O43–Rh(s)": [2.19], "H44–Rh(s)": [1.78, 1.84, 1.88]}, "own_bonds_Å": {"C2–C6": 1.51, "C6–O7": 1.26, "C6–C8": 1.46, "C8–C10": 1.44, "C10–C11": 1.51, "Rh1–O15": 2.37, "C10–O15": 1.34, "C16–C20": 1.51, "Rh1–O21": 2.01, "C20–O21": 1.29, "C20–C22": 1.4, "C22–C24": 1.41, "C24–C25": 1.51, "Rh1–O29": 2.01, "C24–O29": 1.28, "C30–C34": 1.51, "Rh1–O35": 2.04, "C34–O35": 1.4, "C34–C36": 1.47, "C36–C38": 1.45, "C38–C39": 1.51, "Rh1–O43": 2.14, "C38–O43": 1.37}, "bader_charge_e": -0.94, "bader_charges_e": {"Rh1": 1.14, "C2": -0.03, "C6": 0.85, "O7": -1.11, "C8": -0.11, "C10": 0.58, "C11": 0.01, "O15": -1.03, "C16": 0.02, "C20": 0.72, "O21": -1.04, "C22": -0.05, "C24": 0.76, "C25": 0.02, "O29": -1.05, "C30": 0.02, "C34": 0.45, "O35": -0.95, "C36": -0.08, "C38": 0.5, "C39": 0.02, "O43": -0.96}, "work_function_eV": {"clean": 5.42, "with_it": 3.9}, "d_band_centre_of_the_bonded_atoms_when_clean_eV": -1.77, "moment_of_the_cell_μB": 0.68, "largest_move_of_a_slab_atom_Å": 0.22}}, "notes": ["Rh(acac)3* is taken as it lands from the gas, with no full bond from its Rh to the slab. A form with one may be much lower, and may be the one in which it lands on another face.", "Whatever has over nine atoms other than H is in a wider cell than the rest. Each energy is taken against its own cell's clean slab."], "doubts": ["Some of these results are doubtful; see the notes after them."], "notes_on_the_results": {"doubts": ["The top has a moment, but r²SCAN+rVV10 would make the whole slab a magnet. So that method ran without spin, and its energy includes rev-vdW-DF2's change with spin, of -0.04 eV."]}, "run_times": ["a search for a fragment's poses with the learned potential PET-MAD (143 atoms): 920 s on 16 vCPUs (AMD EPYC).", "a search for a step's saddles with the learned potential PET-MAD (144 atoms): 5,766 s on 16 vCPUs (AMD EPYC).", "rev-vdW-DF2 search for a saddle and its ends in our DFT code, with the learned potential PET-MAD choosing the steps (144 atoms): 30,851 s on 16 vCPUs (AMD EPYC).", "rev-vdW-DF2 relaxation of a slab in our DFT code (100 atoms): 59 s on 16 vCPUs (AMD EPYC).", "rev-vdW-DF2 single point on a slab in our DFT code, with a search for lower electronic states, 3 runs (100 to 144 atoms): 39 to 933 s each on 16 vCPUs (AMD EPYC).", "r²SCAN+rVV10 single point on a slab in our DFT code, with a search for lower electronic states, 2 runs (100 to 144 atoms): 298 to 790 s each on 16 vCPUs (AMD EPYC).", "optB88-vdW single point on a slab in our DFT code, with a search for lower electronic states (100 atoms): 86 s on 16 vCPUs (AMD EPYC).", "RPBE single point on a slab in our DFT code, with a search for lower electronic states (100 atoms): 68 s on 16 vCPUs (AMD EPYC).", "searches for saddles and their ends with a learned potential, and not DFT (144 atoms): 40 s on one shared H100.", "rev-vdW-DF2 relaxation of a held top in our DFT code, with the learned potential PET-MAD choosing the steps (144 atoms): 517 s on 16 vCPUs (AMD EPYC).", "rev-vdW-DF2 single point on a slab in our DFT code, with a search for lower electronic states (144 atoms): 434 s on 32 vCPUs (AMD EPYC).", "optB88-vdW single point on a slab in our DFT code, with a search for lower electronic states (144 atoms): 480 s on 32 vCPUs (AMD EPYC).", "RPBE single point on a slab in our DFT code, with a search for lower electronic states (144 atoms): 388 s on 32 vCPUs (AMD EPYC).", "rev-vdW-DF2 force constants of an adsorbate by finite differences in our DFT code, 8 runs (144 atoms): 2,811 to 3,957 s each on 16 vCPUs (AMD EPYC)."]}